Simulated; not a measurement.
{"material": "amorphous SiO₂/largely crystalline HfO₂ with an oxide layer of 50% Ba and 50% Te", "family": "dipole layers between amorphous silica and largely crystalline hafnia", "design": {"dopant": "Te", "codopant": "Ba", "share": 50}, "added_cations_1e14_per_cm2": {"Ba": 3.63, "Te": 3.63}, "method": "Learned potentials made this structure. NEP89 quenched the two films, and PET-MAD relaxed them, and then, with every mass set to 25 u, melted the middle of the stack at 5000 K, held it at 3200 K for 4.5 ps, cooled it to 1400 K in 9 ps and then to 100 K, and relaxed it. r²SCAN at 500 eV (PAW, Γ point, dipole correction) then relaxed it for up to 12 steps, towards 0.12 eV/Å. Atoms tagged 0 stayed where the potentials put them, and those tagged 2 moved as one body. The undoped stacks' and crystalline oxides' values were calculated beforehand in the DFT code, with the same PAW files. A threshold shift is the vacuum step of a blank, which is the same stack with a layer of HfO₂, less this stack's.", "check_against_measurements": "This method missed its check: for six elements, differences between mean shifts were 0.32 V off, where 0.25 was allowed and predicting no change gives 0.44. That supports a large change's direction, and not its size. The other quantities are unchecked. No measured shift was compared for Ba. No measured shift was compared for Te.", "limits": "There is no silicon channel, gate metal or fixed charge, and the layer was put at the interface by hand. The potentials have no explicit long-range electrostatics. PET-MAD's energies favour large dipoles more than r²SCAN's do, so it probably exaggerates differences between layers. The slab's free faces can set its gap. The melt's height is fixed by an assumed volume for each oxide, which the added thickness mostly repeats.", "note": "This is one small glass. Its step scatters from glass to glass by 0.6 to 1.2 V, depending on the layer, so only the mean of many is a prediction. A state's shares are as the DFT code divides it among the atoms, and another division would give other shares.", "zero_of_the_shifts": "The blank only adds HfO₂ to HfO₂, which should shift nothing, yet its vacuum step lies 0.26 ± 0.05 V from that of the stack with no layer, for an unknown cause. So the zero of these shifts is unsure by about that much, and those from the blank were mostly more negative than the measured ones.", "threshold_shift_of_all_cells_V": {"mean": -1.042, "standard_error": 0.08, "cells": 127, "mean_from_the_stack_with_no_layer": -0.766}, "r2SCAN": {"vacuum_step_hafnia_less_silica_eV": -0.471, "slab_gap_eV": 3.196, "highest_filled_state_shares": {"Si": 0.0, "O": 0.95, "Hf": 0.04, "Te": 0.0, "Ba": 0.0}, "lowest_empty_state_shares": {"Si": 0.0, "O": 0.42, "Hf": 0.05, "Te": 0.51, "Ba": 0.02}, "threshold_shift_V": -1.073, "largest_force_left_eV_per_angstrom": 0.429, "dopants": {"Ba": {"effective_coordination_number": 4.79, "oxygen_bond_angstrom": 2.687, "share_of_its_oxygens_on_Si": 0.29, "share_of_its_oxygens_on_Hf": 0.47}, "Te": {"effective_coordination_number": 3.05, "oxygen_bond_angstrom": 1.892, "share_of_its_oxygens_on_Si": 0.25, "share_of_its_oxygens_on_Hf": 0.33}}, "Si_O_Si_bridges": 44, "oxygens_on_one_Si": 8, "O_O_bonds": 0}, "structure_from_the_learned_potentials": {"cell_angstrom": [10.5, 10.5, 30.0], "elements": "Si O Si Si Si O O O O Si O O Si O O O O O Si O O Si O O Si Si O Si O Si O O O O Si O O Si O Si O O O Si Si O Si Si Si O Si O O O Si O O O O O O O O Si O O O O O Si O O Hf O Hf O O O O O O Hf O O O Hf Hf O Hf O O Hf Hf Hf O O Hf O Hf O O Hf Hf Hf O Hf O O O Hf O O Hf Hf Hf O O O O O O Hf O O Hf O O O O O O O O O O Hf O O Hf Hf O O O O O O Te Ba O Ba O O Ba O Ba O O O O Te O Te Te O", "tags": "00001001110001000001110011011001110110111000011011000011100110111100100022121212221221212222211121112112212222112212212112211122222111111211111111111111111111111111", "positions_angstrom": [[8.664, 9.329, 6.307], [10.185, 8.838, 6.247], [7.684, 6.596, 6.161], [7.259, 2.282, 8.586], [7.977, 7.031, 17.229], [2.057, 10.131, 6.228], [5.978, 1.662, 7.793], [2.967, 5.599, 11.545], [2.6, 8.373, 11.987], [2.82, 2.4, 9.135], [9.453, 3.037, 5.314], [3.985, 9.291, 7.704], [4.941, 5.082, 6.334], [10.148, 0.106, 9.355], [10.035, 4.465, 7.563], [1.264, 8.725, 8.292], [8.048, 9.364, 7.828], [1.68, 3.224, 8.36], [7.469, 8.053, 8.627], [1.934, 8.523, 17.019], [3.705, 7.249, 9.64], [10.255, 0.236, 13.146], [6.226, 5.941, 5.817], [8.746, 0.332, 5.697], [5.304, 4.321, 9.197], [4.232, 6.41, 10.941], [8.416, 2.32, 7.471], [9.328, 1.04, 10.391], [4.238, 3.133, 9.283], [5.539, 1.998, 6.247], [4.389, 0.881, 5.976], [0.695, 6.558, 12.339], [0.247, 8.39, 10.659], [7.823, 1.395, 9.855], [3.386, 0.126, 7.018], [2.332, 2.268, 10.665], [0.725, 5.091, 10.034], [2.026, 5.938, 6.181], [7.78, 8.114, 10.212], [3.268, 9.782, 11.382], [6.813, 3.723, 9.136], [6.88, 1.986, 5.324], [7.811, 8.13, 5.559], [4.512, 8.522, 9.005], [0.859, 4.606, 8.477], [10.181, 2.398, 10.654], [1.03, 2.459, 11.577], [1.22, 8.806, 6.671], [1.368, 5.326, 11.522], [5.277, 5.235, 10.502], [9.922, 4.499, 5.934], [8.8, 5.603, 5.538], [1.813, 5.718, 7.782], [5.887, 7.891, 8.486], [0.985, 8.137, 12.086], [1.14, 3.91, 12.309], [3.836, 0.203, 12.509], [4.932, 5.23, 7.937], [3.539, 5.602, 5.715], [2.028, 10.227, 10.383], [9.178, 0.342, 11.862], [0.9, 5.006, 5.418], [4.536, 9.543, 10.291], [0.806, 9.491, 9.624], [8.734, 7.106, 18.703], [9.058, 6.969, 15.981], [4.967, 3.49, 6.023], [1.839, 7.519, 5.928], [0.373, 9.203, 13.152], [8.409, 1.913, 5.9], [7.998, 6.759, 7.775], [3.024, 1.074, 8.261], [6.226, 5.224, 23.16], [7.338, 3.474, 22.87], [4.519, 10.488, 20.584], [10.059, 10.472, 22.672], [3.11, 3.427, 18.991], [7.668, 1.725, 24.684], [0.589, 3.471, 18.989], [4.86, 1.721, 24.636], [10.058, 3.467, 22.668], [3.562, 10.471, 24.259], [0.941, 6.956, 19.183], [2.09, 10.47, 22.867], [7.34, 10.476, 22.871], [1.95, 8.785, 19.379], [0.974, 1.721, 23.149], [5.914, 5.184, 21.039], [0.976, 8.721, 23.152], [2.418, 8.722, 24.682], [2.417, 1.724, 24.675], [8.814, 3.471, 24.257], [0.976, 5.22, 23.15], [9.755, 3.43, 20.529], [0.656, 1.7, 20.926], [8.683, 8.694, 20.723], [6.227, 8.725, 23.158], [6.756, 1.677, 17.169], [9.88, 6.977, 20.528], [8.621, 1.708, 20.795], [4.81, 10.474, 22.676], [4.678, 6.997, 20.592], [1.855, 5.039, 19.286], [8.813, 10.474, 24.259], [7.67, 5.222, 24.686], [1.939, 1.705, 19.106], [10.112, 1.722, 24.629], [4.86, 5.223, 24.635], [2.088, 6.971, 22.868], [6.224, 1.724, 23.159], [5.85, 10.433, 19.034], [7.181, 5.624, 17.251], [3.562, 6.97, 24.26], [3.56, 3.471, 24.259], [9.779, 0.006, 20.557], [10.057, 6.97, 22.668], [4.86, 8.721, 24.632], [3.408, 8.655, 20.795], [2.417, 5.221, 24.681], [8.418, 0.031, 18.925], [8.677, 5.29, 20.649], [8.816, 6.972, 24.26], [7.67, 8.728, 24.686], [3.4, 1.7, 20.741], [4.487, 3.457, 20.543], [3.418, 5.36, 20.555], [4.809, 6.972, 22.675], [10.112, 5.22, 24.625], [4.809, 3.472, 22.677], [2.089, 3.473, 22.864], [10.112, 8.717, 24.628], [8.365, 3.416, 18.973], [0.693, 8.744, 21.029], [0.61, 10.349, 19.012], [5.929, 1.714, 20.967], [7.19, 8.838, 19.324], [0.677, 5.159, 21.006], [7.338, 6.975, 22.876], [7.168, 1.742, 19.263], [7.142, 5.089, 19.292], [6.317, 1.285, 14.504], [5.943, 8.792, 21.039], [5.858, 3.5, 19.08], [3.176, 10.427, 18.982], [4.5, 2.839, 15.854], [0.934, 1.344, 12.747], [3.11, 7.069, 16.83], [4.334, 0.277, 16.697], [9.687, 0.623, 14.551], [6.356, 0.056, 12.34], [7.551, 8.372, 12.954], [0.344, 5.063, 14.795], [1.965, 3.142, 15.275], [6.176, 6.988, 19.275], [9.855, 9.856, 16.643], [1.972, 1.506, 17.132], [7.26, 8.48, 17.214], [3.604, 7.385, 18.628], [5.262, 7.269, 11.901], [9.047, 5.181, 15.094], [8.241, 5.624, 13.467], [6.357, 2.741, 15.645], [7.293, 6.955, 11.867], [2.211, 5.479, 17.189]]}, "structure_after_r2SCAN": {"cell_angstrom": [10.5, 10.5, 30.0], "elements": "Si O Si Si Si O O O O Si O O Si O O O O O Si O O Si O O Si Si O Si O Si O O O O Si O O Si O Si O O O Si Si O Si Si Si O Si O O O Si O O O O O O O O Si O O O O O Si O O Hf O Hf O O O O O O Hf O O O Hf Hf O Hf O O Hf Hf Hf O O Hf O Hf O O Hf Hf Hf O Hf O O O Hf O O Hf Hf Hf O O O O O O Hf O O Hf O O O O O O O O O O Hf O O Hf Hf O O O O O O Te Ba O Ba O O Ba O Ba O O O O Te O Te Te O", "tags": "00001001110001000001110011011001110110111000011011000011100110111100100022121212221221212222211121112112212222112212212112211122222111111211111111111111111111111111", "positions_angstrom": [[8.664, 9.329, 6.307], [10.185, 8.838, 6.247], [7.684, 6.596, 6.161], [7.259, 2.282, 8.586], [6.451, 6.582, 17.24], [2.057, 10.131, 6.228], [5.978, 1.662, 7.793], [2.911, 5.561, 11.474], [2.546, 8.315, 11.974], [2.796, 2.384, 9.16], [9.453, 3.037, 5.314], [3.985, 9.291, 7.704], [4.941, 5.082, 6.334], [10.101, 0.047, 9.326], [10.035, 4.465, 7.563], [1.264, 8.725, 8.292], [8.048, 9.364, 7.828], [1.68, 3.224, 8.36], [7.469, 8.053, 8.627], [0.142, 7.95, 17.064], [3.691, 7.24, 9.611], [10.102, 0.129, 13.108], [6.226, 5.941, 5.817], [8.746, 0.332, 5.697], [5.287, 4.309, 9.198], [4.188, 6.392, 10.917], [8.416, 2.32, 7.471], [9.273, 0.97, 10.363], [4.214, 3.124, 9.313], [5.539, 1.998, 6.247], [4.389, 0.881, 5.976], [0.667, 6.494, 12.374], [0.219, 8.299, 10.63], [7.784, 1.365, 9.833], [3.386, 0.126, 7.018], [2.276, 2.231, 10.683], [0.671, 5.07, 10.029], [2.026, 5.938, 6.181], [7.739, 8.17, 10.204], [3.205, 9.733, 11.37], [6.801, 3.718, 9.134], [6.88, 1.986, 5.324], [7.811, 8.13, 5.559], [4.512, 8.522, 9.005], [0.859, 4.606, 8.477], [10.13, 2.322, 10.646], [0.961, 2.397, 11.596], [1.22, 8.806, 6.671], [1.318, 5.267, 11.521], [5.246, 5.224, 10.498], [9.922, 4.499, 5.934], [8.8, 5.603, 5.538], [1.813, 5.718, 7.782], [5.887, 7.891, 8.486], [0.932, 8.072, 12.07], [1.05, 3.862, 12.31], [3.741, 0.161, 12.491], [4.932, 5.23, 7.937], [3.539, 5.602, 5.715], [1.953, 10.188, 10.398], [9.088, 0.22, 11.793], [0.9, 5.006, 5.418], [4.485, 9.531, 10.292], [0.752, 9.439, 9.624], [7.217, 6.866, 18.669], [7.552, 6.568, 15.995], [4.967, 3.49, 6.023], [1.839, 7.519, 5.928], [0.305, 9.138, 13.128], [8.409, 1.913, 5.9], [7.998, 6.759, 7.775], [3.024, 1.074, 8.261], [4.503, 4.618, 23.165], [5.615, 2.868, 22.874], [2.836, 9.869, 20.59], [8.336, 9.865, 22.677], [1.437, 2.82, 18.973], [5.945, 1.119, 24.688], [-1.094, 2.851, 18.994], [3.136, 1.115, 24.64], [8.335, 2.861, 22.673], [1.839, 9.865, 24.264], [-0.686, 6.34, 19.229], [0.367, 9.864, 22.872], [5.616, 9.87, 22.875], [0.273, 8.19, 19.368], [-0.749, 1.115, 23.154], [4.225, 4.546, 21.028], [-0.747, 8.115, 23.156], [0.694, 8.116, 24.686], [0.694, 1.118, 24.68], [7.091, 2.865, 24.262], [-0.747, 4.614, 23.155], [8.078, 2.834, 20.532], [-1.035, 1.109, 20.939], [6.97, 8.11, 20.81], [4.504, 8.119, 23.163], [5.223, 1.005, 17.2], [8.206, 6.433, 20.527], [6.936, 1.108, 20.84], [3.087, 9.868, 22.68], [3.025, 6.392, 20.581], [0.167, 4.427, 19.309], [7.09, 9.867, 24.263], [5.947, 4.616, 24.691], [0.267, 1.095, 19.148], [8.388, 1.116, 24.633], [3.137, 4.617, 24.639], [0.365, 6.365, 22.873], [4.5, 1.118, 23.164], [4.183, 9.845, 19.048], [5.837, 5.087, 17.322], [1.839, 6.364, 24.265], [1.837, 2.865, 24.264], [8.092, -0.6, 20.578], [8.334, 6.364, 22.673], [3.137, 8.115, 24.636], [1.725, 8.025, 20.772], [0.694, 4.615, 24.685], [6.762, -0.566, 18.957], [7.007, 4.755, 20.518], [7.093, 6.366, 24.264], [5.947, 8.121, 24.69], [1.715, 1.095, 20.744], [2.809, 2.852, 20.534], [1.749, 4.775, 20.522], [3.086, 6.366, 22.68], [8.389, 4.613, 24.63], [3.086, 2.865, 22.681], [0.366, 2.867, 22.868], [8.389, 8.11, 24.632], [6.688, 2.774, 18.988], [-0.996, 8.161, 21.02], [-1.053, 9.77, 19.038], [4.229, 1.121, 20.98], [5.547, 8.248, 19.324], [-1.022, 4.531, 21.014], [5.615, 6.369, 22.88], [5.511, 1.111, 19.317], [5.45, 4.444, 19.259], [5.762, 1.251, 14.563], [4.248, 8.184, 21.024], [4.163, 2.866, 19.03], [1.516, 9.824, 18.983], [3.112, 1.931, 15.661], [0.767, 1.284, 12.766], [1.307, 6.511, 16.795], [2.851, -0.419, 16.783], [9.409, 0.512, 14.459], [6.25, 0.06, 12.438], [7.472, 8.313, 13.017], [-1.035, 4.832, 14.682], [0.542, 2.64, 15.478], [4.564, 6.359, 19.291], [8.547, 9.761, 16.552], [0.253, 0.87, 17.168], [5.486, 7.873, 17.197], [1.966, 6.834, 18.528], [5.205, 7.253, 11.885], [7.682, 4.883, 15.017], [6.895, 5.517, 13.44], [4.953, 2.293, 15.843], [7.192, 6.926, 11.894], [0.507, 4.884, 17.221]]}, "run_times": ["melt and quench of 2 cells with the learned potential PET-MAD, 64 runs (164 atoms): 2,436 to 5,922 s each on 4 vCPUs (AMD EPYC, Intel Xeon).", "r²SCAN relaxation, 127 runs (164 atoms): 134 to 1,048 s each on 16 vCPUs (AMD EPYC, Intel Xeon).", "HSE06 single point, 4 runs (164 atoms): 400 to 877 s each on 16 vCPUs (AMD EPYC, Intel Xeon)."]}